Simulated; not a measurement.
{"reaction": "InMe2(OMe) → InMe(OMe) + Me", "what": "Loss of Me from methoxodimethylindium as a radical, in the gas", "ligands": {"Me": "methyl", "OMe": "methoxo"}, "about": "Each species is calculated as one uncharged molecule in vacuum, in its lowest form found, whatever its form in a real solid, liquid or vapour. Molecules are chosen to fill series, and some have never been made.", "series": ["Loss of Me from MMe2(OMe) as a radical, in the gas", "Loss of X from In(OMe)X2 as a radical, in the gas", "Loss of Me from InMe2Z as a radical, in the gas", "Loss of Me from InMeₙ(OMe)₃₋ₙ as a radical, in the gas"], "method": {"program": "The DFT code, in Gaussian basis sets, with all electrons and scalar relativity (X2C).", "structures": "Shapes, conformers and spins were searched with the learned potential OrbMol-v2. The lowest few of each spin were then relaxed in PBE0-D3(BJ), which also gave the harmonic vibrations. That used x2c-TZVPPall on C and H, and the energies' basis on other atoms.", "energies": "Single points on those structures, each with a search for lower electronic states, in x2c-TZVPPall (quadruple zeta from K on) with added diffuse functions, and with no counterpoise correction. Open shells are unrestricted, and so is a singlet where that lowers it. Each species has the spin that is lowest in ωB97M-V, which is the main method. ωB97M(2) is a double hybrid.", "CCSD(T)": "On restricted Hartree–Fock orbitals, in x2c-TZVPPall, plus MP2's change on going to x2c-QZVPPall with added diffuse functions. Hf to Hg instead have cc-pwCVTZ-PP and cc-pwCVQZ-PP, with core potentials. The valence is correlated, with any shells just under it, and the rest is frozen. It isn't extrapolated to a complete basis.", "thermal_terms": "An ideal gas at 1 bar, of rigid rotors with PBE0-D3(BJ)'s unscaled harmonic vibrations. The entropy of modes under about 100 cm⁻¹ is damped by Grimme's formula. Only one conformer counts, so entropies and free energies of floppy molecules are rough. All the methods share these terms, and the spin–orbit shift.", "charges_and_bond_orders": "Intrinsic charges and spin populations come from the DFT code's own form of intrinsic atomic orbitals, and bond orders are Wiberg–Mayer indices in similar orbitals.", "spin_orbit_coupling": "Its shift is that of self-consistent two-component PBE0, in a triple-zeta basis with spin–orbit core potentials on heavy atoms. A light degenerate radical has its first-order lowering instead, and a free F, Cl or Br atom has its hydride's shift plus that lowering (an atom's from the DFT code's built-in PBE atom)."}, "check_against_measurements": "This reaction counts as unchecked, as the check had too few cases like it. On 36 measured main-group bond enthalpies (nearly all to H, halogens or alkyls, and none of them to Ga or In), ωB97M-V is off by a mean of 10 kJ/mol (3.1%), and passes the marks that were set beforehand.", "check_of_the_search": "Of 139 random reactions that were searched again, with 2.5 times the effort and other random starts, 0 of 263 species and 2 of 32 saddles came out over 4 kJ/mol lower. The largest fall in a barrier was 41 kJ/mol (13%). The reaction enthalpies moved by a mean of 0.1 kJ/mol (0.04%). That leaves out 1 whose repeat hadn't ended.", "products_less_reactants": {"enthalpy_at_298_K_kJ_per_mol": {"ωB97M-V": 265.0, "PBE0-D3(BJ)": 250.3, "r²SCAN-D4": 231.2, "ωB97M(2)": 264.4, "CCSD(T)": 260.1}, "agreement": "The 5 values agree on its sign. They span 34 kJ/mol, or 13% of ωB97M-V's.", "its_parts_kJ_per_mol": {"ωB97M-V electronic energy": 278.4, "spin–orbit shift": 0.1, "PBE0-D3(BJ) zero-point energy": -18.0, "heating to 298 K": 4.4}, "PBE0-D3(BJ)_entropy_at_298_K_J_per_mol_K": 161, "ωB97M-V_Gibbs_energy_at_1_bar_kJ_per_mol": {"298 K": 217, "500 K": 183, "700 K": 150}, "D3(BJ)_dispersion's_part_of_PBE0's_value_kJ_per_mol": 5.5}, "the_broken_bond_in_PBE0-D3(BJ)": {"ligand": "Me", "distances_Å": {"In–C": 2.144}, "bond_order": 0.85, "relaxed_force_constant_N_per_m": 193, "ligand's_intrinsic_charge_e": -0.3, "ligand's_Bader_charge_e": -0.36, "electronic_energy_to_part_the_unrelaxed_fragments_kJ_per_mol": 299, "their_relaxation_afterwards_kJ_per_mol": {"the rest": -4, "the ligand": -32}}, "ceilings_on_the_rate": {"method": "A rough ceiling, as no path was searched: the equilibrium constant, times the rate at which the two products would rejoin if every collision of hard spheres 5 Å across did so, and at most kT/h. A barrier to rejoining, a change of spin or the need to line up makes the real rate lower, perhaps by powers of ten. It's the forward rate alone, in the high-pressure limit, so a small molecule at a reactor's pressure can be far slower, and a surface far faster. The rates aren't checked against measurements, and an error of 10 kJ/mol changes one 8-fold at 300 °C. The methods share their entropies, whose error can be tenfold too, and isn't in the spread.", "200 °C": {"log10_of_the_rate_per_s": {"ωB97M-V": -10.7, "PBE0-D3(BJ)": -9.1, "r²SCAN-D4": -7.0, "ωB97M(2)": -10.7, "CCSD(T)": -10.2}, "spread_across_methods_in_powers_of_ten": 3.7, "in_ωB97M-V": {"set_by": "the products' parting", "ΔH_kJ_per_mol": 265, "log10_of_the_prefactor_of_exp(−ΔH/RT)_per_s": 18.5}}, "300 °C": {"log10_of_the_rate_per_s": {"ωB97M-V": -5.6, "PBE0-D3(BJ)": -4.3, "r²SCAN-D4": -2.5, "ωB97M(2)": -5.6, "CCSD(T)": -5.2}, "spread_across_methods_in_powers_of_ten": 3.1, "in_ωB97M-V": {"set_by": "the products' parting", "ΔH_kJ_per_mol": 264, "log10_of_the_prefactor_of_exp(−ΔH/RT)_per_s": 18.5}}, "400 °C": {"log10_of_the_rate_per_s": {"ωB97M-V": -2.0, "PBE0-D3(BJ)": -0.9, "r²SCAN-D4": 0.6, "ωB97M(2)": -2.0, "CCSD(T)": -1.7}, "spread_across_methods_in_powers_of_ten": 2.6, "in_ωB97M-V": {"set_by": "the products' parting", "ΔH_kJ_per_mol": 264, "log10_of_the_prefactor_of_exp(−ΔH/RT)_per_s": 18.4}}}, "species": [{"species": "InMe2(OMe)", "name": "methoxodimethylindium", "formula": "C3H9InO", "spin": "singlet", "starts_relaxed": {"by the learned potential": 24, "by DFT, until clearly higher": 1}, "in_PBE0-D3(BJ)": {"bonds_to_the_centre": [{"ligand": "Me", "count": 2, "distances_Å": {"In–C": 2.136}, "bond_order": 0.87, "relaxed_force_constant_N_per_m": 201, "ligand's_intrinsic_charge_e": -0.29}, {"ligand": "OMe", "count": 1, "distances_Å": {"In–O": 2.006}, "bond_order": 0.75, "relaxed_force_constant_N_per_m": 267, "ligand's_intrinsic_charge_e": -0.52}], "angles_degrees": {"C–In–C": [140], "C–In–O": [109, 112]}, "centre's_charge_e": {"intrinsic": 1.11, "Bader": 1.39}, "dipole_moment_D": 2.38, "highest_filled_level_eV": -6.92, "orbital_gap_eV": 6.1, "zero_point_energy_kJ_per_mol": 293.6, "entropy_at_298_K_J_per_mol_K": 408, "strongest_harmonic_infrared_bands_[cm⁻¹,km/mol]": [[512, 85], [744, 66], [1130, 200], [2958, 114], [3011, 85]], "atoms_Å": "In 0.000 0.000 0.000; C -0.280 -2.116 -0.066; H 0.348 -2.576 0.697; H -1.317 -2.401 0.099; H 0.045 -2.483 -1.040; C -1.143 1.795 0.261; H -0.806 2.314 1.160; H -0.986 2.456 -0.592; H -2.206 1.579 0.354; C 2.493 1.678 -0.281; O 1.949 0.394 -0.265; H 1.752 2.476 -0.115; H 2.977 1.884 -1.245; H 3.259 1.784 0.498"}}, {"species": "InMe(OMe)", "name": "methoxo(methyl)indium", "formula": "C2H6InO", "spin": "doublet", "⟨S²⟩_in_ωB97M-V": 0.757, "starts_relaxed": {"by the learned potential": 24, "by DFT, until clearly higher": 1}, "in_PBE0-D3(BJ)": {"bonds_to_the_centre": [{"ligand": "Me", "count": 1, "distances_Å": {"In–C": 2.205}, "bond_order": 0.88, "relaxed_force_constant_N_per_m": 133, "ligand's_intrinsic_charge_e": -0.24}, {"ligand": "OMe", "count": 1, "distances_Å": {"In–O": 2.009}, "bond_order": 0.82, "relaxed_force_constant_N_per_m": 251, "ligand's_intrinsic_charge_e": -0.49}], "angles_degrees": {"C–In–O": [109]}, "centre's_charge_e": {"intrinsic": 0.73, "Bader": 0.95}, "centre's_intrinsic_spin_population": 0.63, "dipole_moment_D": 1.69, "highest_filled_level_eV": -5.59, "orbital_gap_eV": 2.72, "zero_point_energy_kJ_per_mol": 197.4, "entropy_at_298_K_J_per_mol_K": 374, "strongest_harmonic_infrared_bands_[cm⁻¹,km/mol]": [[480, 76], [1132, 221], [2974, 175], [3028, 51], [3039, 49]], "atoms_Å": "In 0.000 0.000 0.000; C -1.146 1.044 -1.567; H -2.153 1.238 -1.202; H -0.648 1.981 -1.811; H -1.161 0.371 -2.423; C 1.305 -2.807 -0.048; O 0.575 -1.801 -0.680; H 0.700 -3.717 0.054; H 1.651 -2.533 0.958; H 2.192 -3.065 -0.638"}}, {"species": "Me", "name": "methyl radical", "formula": "CH3", "smiles": "[CH3]", "spin": "doublet", "⟨S²⟩_in_ωB97M-V": 0.753}], "run_times": ["search over shapes, conformers and spins, with the learned potential OrbMol-v2, 3 runs (4 to 14 atoms): 14 to 70 s each on 4 vCPUs (AMD EPYC).", "PBE0-D3(BJ) relaxations and vibrations, in the DFT code, 3 runs (4 to 14 atoms): 14 to 162 s each on 4 vCPUs (AMD EPYC, Intel Xeon).", "single points in four functionals, with PBE0's charges and bond orders, in the DFT code, 3 runs (4 to 14 atoms): 15 to 96 s each on 4 vCPUs (AMD EPYC).", "PBE0 single points without and with spin–orbit coupling, in the DFT code, 3 runs (4 to 14 atoms): 3 to 25 s each on 4 vCPUs (AMD EPYC).", "CCSD(T) in a triple-zeta basis, and MP2 in a quadruple-zeta one, in the DFT code, 2 runs (10 to 14 atoms): 70 to 119 s each on 16 vCPUs (AMD EPYC).", "CCSD(T) in a triple-zeta basis, and MP2 in a quadruple-zeta one, in the DFT code (4 atoms): 4 s on 4 vCPUs (AMD EPYC).", "PBE0-D3(BJ) single points of the two unrelaxed fragments, in the DFT code (10 atoms): 7 s on 4 vCPUs (AMD EPYC)."]}